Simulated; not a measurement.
{"formula": "Y2MgSi2", "space_group": "P4/mbm", "property": "orbital make-up of the electronic states", "method": {"name": "r²SCAN, with Löwdin's projections of the states", "program": "our DFT code", "known_error": "In our tests on 61 crystals, our DFT code and VASP agreed within 0.05 eV on a centre and 1 point on a share nine times in ten, but another choice of orbitals often changes a share by 10 to 60% of itself, and typically moves a centre by 0.1 eV, or by 0.3 for an early metal's d and 0.7 for a metal's p."}, "notes": ["Our DFT code projects the states on free atoms' orbitals, made orthogonal by Löwdin's method, and our own script averages over energy, so counts and shares are approximate.", "A shell's centre is the mean energy of the middle 80% of its filled states, over all its element's atoms, and its marks are the means around their 10% and 90% points. Its count includes its share of the bonds, so a formally empty shell has one too.", "Energies are from the Fermi level, and states are counted down to −17 eV. A shell may have gaps between its marks, so its centre is a mean and needn't be a level. Weight in a distant band can pull a mark far out, and the centre too.", "Densities of states are of both spins, and are converged to about 5%, except beside narrow peaks and in dips. Those at the Fermi level are averaged over about 0.1 eV, so beside a steep edge they take in its tail.", "The rest of the states lies in shells that aren't named, such as most elements' outer s, or in no orbital, as between the atoms. Most metals' empty p shells aren't projected on, so their neighbours' counts and shares take in part of that weight.", "The d shell of Y is wide enough to take in part of the neighbours' states, so its weight in the filled states and at the Fermi level can be too high."], "structure": {"cell": {"a": 7.182, "c": 4.22}, "sites": [["Y", "4g", 0.1788, 0.6788, 0], ["Mg", "2b", 0, 0, 0.5], ["Si", "4h", 0.3826, 0.8826, 0.5]], "relaxed_in": "r²SCAN", "starting_structure": "a calculated one from the Materials Project"}, "values": {"filled_shells": {"Y 4d": {"electrons_per_atom": 2.3, "centre_eV": -2.07, "lower_mark_eV": -6.4, "upper_mark_eV": -0.5}, "Si 3p": {"electrons_per_atom": 3.3, "centre_eV": -2.64, "lower_mark_eV": -5.3, "upper_mark_eV": -1.0}}, "states_at_the_fermi_level_per_eV_per_atom": 0.29, "mean_states_per_eV_per_atom_in_ranges_from_the_fermi_level": {"−1.5 to 0 eV": 0.5, "−0.3 to 0 eV": 0.28, "0 to 0.3 eV": 0.28, "0 to 1.5 eV": 0.42}, "shares_at_the_fermi_level_percent": {"Y 4d": 68, "Si 3p": 21, "the rest": 12}, "states_at_the_fermi_level_per_eV_per_atom_of_its_element": {"Y 4d": 0.49, "Si 3p": 0.15}}, "ground_state": {"method": "r²SCAN", "program": "our DFT code", "energy_above_hull_meV_per_atom": 0, "magnetic_order": "none"}, "notes_on_the_results": {"notes": ["Within 1.5 eV of the Fermi level the density of states, per eV and atom and averaged over about 0.1 eV, is highest (0.86) at +1.40 eV. Within 1.5 eV of the Fermi level it is lowest (0.21) at +0.45 eV."]}, "run_times": {"this_property": ["Our DFT code, r²SCAN single point with density of states (10 atoms, 225 k-points, 1,296-point k-mesh for the density of states): 11 s on 16 vCPUs (AMD EPYC)."]}}